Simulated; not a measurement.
{"subject": "Segregation of F to the coincidence interface of Cu(111) with Ru(0001)", "series": ["Guests at the coincidence interface of Cu(111) with Ru(0001), in which the guest changes", "F at the interfaces of Cu (fcc), in which the other material or the faces that meet changes"], "method": "Plane-wave PAW r²SCAN, at a cutoff of 570 eV, with no spin–orbit coupling, zero-point energy or entropy. The periodic cell has 139 sites and one guest for every 0.72 nm² of the interface, 9.1 Å from its images. Its size is fixed, and its second interface, whose atoms are held, is 14.7 Å away across the Cu. The learned potential PET-MAD proposed forms at the interface from 68 starts. r²SCAN relaxed 7 of those forms, mostly the likeliest to be lowest. The perfect crystal, in a cell of 108 sites, was searched likewise. The starts had the guest both on sites and in holes, and an atom that it replaces goes to the perfect crystal. A guest beside a vacancy wasn't tried, and a large one may lie lower there. Nor was it tried on the sites of the Ru or inside that, where it may lie lower. Relaxations ran to 0.015 eV/Å, looser than the program's default, on 6 k-points with a Gaussian smearing of 0.25 eV. Each energy is a single point on 35 k-points, at a smearing of 0.15 eV, with a search for lower electronic states, extrapolated to no smearing. In those the program solves a few k-points and interpolates to the rest, which isn't its default, and the search's trials take a coarser mesh. The other cells' meshes are about as dense. The other methods are such single points on r²SCAN's lowest structures, scaled to their own volume of Cu: PBEsol (510 eV, lengths × 0.9964) and RPBE (510 eV, lengths × 1.0269). Neighbours are an element's atoms up to 1.25 times as far as its nearest. A segregation energy is a form's energy less that of the guest's lowest form in the perfect crystal, so a negative one means that the interface binds it. Whether the guest would dissolve or precipitate isn't tested.", "known_errors": "In our tests on 6 cases at interfaces, twice the area moved the lowest segregation energy by 0.04 eV on average (8% of the mean size, and at most 0.11 eV), and the change in the work of separation by 0.07 eV on average (8% of the mean size, and at most 0.18 eV). Harder searches on other potentials found a form over 0.05 eV lower, in the bulk or at the interface, in none of 20 random cases, and on the faces in 4 of 20. None of those tests had a compound wire or SiO2. ", "lab_check": "Too few measurements could be compared to pass or fail our segregation energies at interfaces. Against the only one, a loosely measured enthalpy at Al's interface with Al₂O₃, r²SCAN bound the guest too weakly, by 57% of the measured size.", "clean_interface": {"method": "r²SCAN", "surface_cells_of_wire_and_partner": [13, 12], "angle_between_their_shortest_lattice_vectors_deg": 16.1, "wire_strain_percent": 0, "partner_principal_strains_percent": [-2.7, -2.7], "wire_thickness_A": 14.7, "partner_thickness_A": 8.7, "wire_atoms_in_a_full_layer": 13, "wire_atoms_added_at_the_interface": 0, "wires_outer_layers": [{"atoms": 13, "spacing_from_the_partners_first_layer_A": 2.29}], "pairs_across_the_interface": {"Cu-Ru": {"shortest_A": 2.47, "within_3.34_A": {"pairs_per_nm2": 58.4, "mean_A": 2.85}}}, "work_of_separation_J_m2": 3.27, "work_of_parting_one_layer_within_the_wire_J_m2": 3.22, "found_by": "learned potentials' searches over translations and the number of the wire's atoms, with the lowest forms relaxed in r²SCAN. The orientation and termination were chosen, and the interface was kept sharp."}, "in_the_perfect_crystal": [{"form": "in place of Cu", "r²SCAN": {"site_without_the_guest": {"neighbours": "12 Cu at a mean 2.53 Å", "Voronoi_volume_A3": 11.4}, "guest_off_that_site_A": 0.41, "guest_to_neighbours_A": {"Cu": [2.27, 2.3, 2.31, 2.34, 2.56, 2.56, 2.62, 2.62, 2.81, 2.83, 2.84]}, "guest_Voronoi_volume_A3": 11.7, "largest_move_of_the_host_A": 0.05, "guest_Bader_charge_e": -0.75}}, {"form": "interstitial", "r²SCAN": {"nearest_site_of_the_clean_cell_A": 1.54, "guest_to_neighbours_A": {"Cu": [1.92, 1.92, 1.93, 1.93]}, "guest_Voronoi_volume_A3": 9.8, "largest_move_of_the_host_A": 0.38, "guest_Bader_charge_e": -0.76, "above_the_lowest_eV": 0.9}}], "at_the_interface": [{"form": "in place of Cu, 1.2 Å from the plane (the roomiest site)", "such_places_per_nm2": 4.17, "r²SCAN": {"site_without_the_guest": {"neighbours": "9 Cu at a mean 2.52 Å and 1 Ru at a mean 2.47 Å", "Voronoi_volume_A3": 12.2}, "guest_off_that_site_A": 0.52, "guest_to_neighbours_A": {"Ru": [2.15], "Cu": [2.43, 2.46, 2.55, 2.59, 2.61, 2.65, 2.67, 2.69, 2.73]}, "guest_Voronoi_volume_A3": 12.5, "largest_move_of_the_host_A": 0.3, "guest_Bader_charge_e": -0.75, "segregation_energy_eV": -0.54}}, {"form": "in place of Cu, 1.0 Å from the plane", "such_places_per_nm2": 4.17, "r²SCAN": {"site_without_the_guest": {"neighbours": "9 Cu at a mean 2.53 Å and 3 Ru at a mean 2.80 Å", "Voronoi_volume_A3": 12.2}, "guest_off_that_site_A": 0.76, "guest_to_neighbours_A": {"Ru": [2.16], "Cu": [2.28, 2.37, 2.53, 2.64, 2.64, 2.72, 2.75, 2.77, 2.78]}, "guest_Voronoi_volume_A3": 12.5, "largest_move_of_the_host_A": 0.56, "guest_Bader_charge_e": -0.75, "segregation_energy_eV": -0.31}}, {"form": "in place of Cu, 3.2 Å from the plane", "such_places_per_nm2": 4.17, "r²SCAN": {"site_without_the_guest": {"neighbours": "12 Cu at a mean 2.53 Å", "Voronoi_volume_A3": 11.4}, "guest_off_that_site_A": 0.42, "guest_to_neighbours_A": {"Cu": [2.11, 2.29, 2.3, 2.51, 2.54, 2.55, 2.6]}, "guest_Voronoi_volume_A3": 11.6, "largest_move_of_the_host_A": 0.16, "guest_Bader_charge_e": -0.75, "segregation_energy_eV": -0.06}}, {"form": "in place of Cu, 3.2 Å from the plane", "such_places_per_nm2": 4.17, "r²SCAN": {"site_without_the_guest": {"neighbours": "12 Cu at a mean 2.53 Å", "Voronoi_volume_A3": 11.4}, "guest_off_that_site_A": 0.47, "guest_to_neighbours_A": {"Cu": [2.17, 2.2, 2.34, 2.37, 2.58, 2.59, 2.59]}, "guest_Voronoi_volume_A3": 11.7, "largest_move_of_the_host_A": 0.09, "guest_Bader_charge_e": -0.75, "segregation_energy_eV": -0.03}}, {"form": "in place of Cu, 3.2 Å from the plane", "such_places_per_nm2": 4.17, "r²SCAN": {"site_without_the_guest": {"neighbours": "12 Cu at a mean 2.53 Å", "Voronoi_volume_A3": 11.4}, "guest_off_that_site_A": 0.45, "guest_to_neighbours_A": {"Cu": [2.13, 2.23, 2.37, 2.38, 2.52, 2.54]}, "guest_Voronoi_volume_A3": 11.7, "largest_move_of_the_host_A": 0.17, "guest_Bader_charge_e": -0.75, "segregation_energy_eV": -0.01}}, {"form": "in place of Cu, 3.3 Å from the plane (the tightest site)", "such_places_per_nm2": 1.39, "r²SCAN": {"site_without_the_guest": {"neighbours": "12 Cu at a mean 2.52 Å", "Voronoi_volume_A3": 11.3}, "guest_off_that_site_A": 0.37, "guest_to_neighbours_A": {"Cu": [2.23, 2.26, 2.32, 2.36, 2.46, 2.46, 2.68, 2.72, 2.74, 2.79]}, "guest_Voronoi_volume_A3": 11.5, "largest_move_of_the_host_A": 0.18, "guest_Bader_charge_e": -0.75, "segregation_energy_eV": 0.0}}], "lowest_form": {"segregation_energy_eV": {"r²SCAN": -0.54, "PBEsol": -0.52, "RPBE": -0.41}, "agreement": "The methods agree on the sign. In r²SCAN, PBEsol and RPBE the interface binds the guest. They span 0.13 eV, or 24% of the largest."}, "cohesion": {"method": "The cell is parted between its two materials by 13 Å of vacuum, with a dipole correction, and relaxed. The change in the work of separation is the guest's energy on the faces less that in its lowest form at the interface (Rice and Wang's measure), so a positive one strengthens it and a negative one embrittles it. This is ideal brittle parting, with no plasticity, and it matters only as far as the guest gathers there. r²SCAN relaxed 5 of the potential's forms on the faces. The two materials stay joined at the cell's second interface.", "lab_check": "This sort missed its lab check, of the sign of a guest's effect on adhesion. With the guest in the lowest form that counted on either face, r²SCAN (in some cases r²SCAN+rVV10) had the right sign in 12 of 13 cases where it lowers a measured adhesion, and in 6 of 11 where it raises one (3 of 11 before we found values on oxides' faces unsound, and stopped counting them). With the guest kept on the wire's face those were 9 of 13 and 9 of 11. Most of the measurements are loose, and a bare face can be far more reactive than a real one.", "doubts": ["Some of these results are doubtful; see the notes after them."], "with_the_guest_on_the_face_of_the_wire": {"form": "added, 1.4 Å beyond the outermost plane of the face of Cu", "r²SCAN": {"guest_to_neighbours_A": {"Cu": [2.05, 2.06, 2.06]}, "largest_move_of_the_host_A": 0.12, "guest_Bader_charge_e": -0.72, "change_in_work_function_eV": 0.2, "segregation_energy_eV": -2.42}, "change_in_work_of_separation_eV_per_guest": {"r²SCAN": -1.88, "PBEsol": -1.96, "RPBE": -1.81}, "at_this_coverage": {"r²SCAN": {"J_m2": -0.42, "percent_of_the_clean_work": -12.8}}, "agreement": "The methods agree on the sign. In r²SCAN, PBEsol and RPBE it lowers the work of separation of the interface. They span 0.15 eV, or 8% of the largest."}, "with_the_guest_on_the_face_of_the_other_material": {"form": "added, 1.6 Å beyond the outermost plane of the face of Ru", "r²SCAN": {"guest_to_neighbours_A": {"Ru": [2.23, 2.24, 2.25]}, "largest_move_of_the_host_A": 0.03, "guest_Bader_charge_e": -0.67, "change_in_work_function_eV": 0.18, "segregation_energy_eV": -2.38}, "change_in_work_of_separation_eV_per_guest": {"r²SCAN": -1.83, "PBEsol": -2.03, "RPBE": -1.83}, "at_this_coverage": {"r²SCAN": {"J_m2": -0.41, "percent_of_the_clean_work": -12.5}}, "agreement": "The methods agree on the sign. In r²SCAN, PBEsol and RPBE it lowers the work of this parting, which isn't the easiest. They span 0.20 eV, or 10% of the largest."}, "notes_on_the_results": {"doubts": ["The clean Cu parts more easily within itself, so this isn't where the joint would break, and its own atoms may also gain by staying on the other face."]}}, "structure": {"about": "The lowest form at the interface, relaxed in r²SCAN, in Å, from the guest outwards. The interface is normal to z.", "cell": [[8.849, 2.189, 0.0], [-6.32, 6.568, 0.0], [0.0, 0.0, 23.36]], "atoms": "F 0.00 0.00 0.00; Ru -0.07 0.02 2.15; Cu -1.36 2.00 -0.16; Cu 1.19 2.14 -0.18; Cu -2.53 -0.25 -0.12; Cu -1.23 0.55 -2.20; Cu 2.60 0.01 -0.17; Cu 1.31 0.58 -2.22; Cu -1.15 -2.40 -0.10; Cu 1.42 -2.28 -0.12; Cu 0.06 -1.64 -2.18; Ru 2.45 -0.76 2.19; Ru 1.87 1.82 2.18; Ru 0.52 -2.56 2.18; Ru -0.67 2.59 2.17; Ru -2.00 -1.78 2.18; Ru -2.60 0.79 2.16; Cu 0.00 2.76 -2.21; Cu -2.46 -1.65 -2.17; Cu 2.58 -1.59 -2.19; Cu -3.77 2.02 -0.06; Cu -2.51 2.77 -2.18; Cu -3.74 0.57 -2.15; Cu 2.57 2.76 -2.18; Cu 0.05 1.27 -4.25; Cu 3.83 -2.26 -0.08; Cu 3.87 0.59 -2.18; Cu -1.20 -0.93 -4.24; Ru 0.97 -1.08 4.26; Ru 0.35 1.48 4.25; Cu 1.32 -0.92 -4.25; Ru -1.55 -0.34 4.26; Cu -1.22 -3.84 -2.16; Ru 4.35 1.09 2.18; Ru 3.08 -3.28 2.17; Cu -2.47 1.28 -4.25; Cu -5.09 -0.06 -0.08; Cu 5.12 -0.13 -0.06; Cu 2.60 1.27 -4.26; Ru 2.88 0.74 4.28; Cu 0.06 -3.13 -4.23; Ru -0.93 -2.89 4.30; Ru -2.18 2.22 4.29; Cu -1.22 3.47 -4.25; Cu 1.32 3.45 -4.24; Ru 4.99 -1.46 2.18; Cu -3.72 -0.92 -4.24; Ru -5.12 1.46 2.16; Cu 5.10 -1.61 -2.17; Cu 3.86 -0.92 -4.25; Cu -2.47 -3.12 -4.23; Ru 3.51 -1.81 4.31; Ru 1.61 -3.63 4.30; Cu 2.58 -3.11 -4.24; Ru 2.24 3.31 4.29; Ru -4.08 0.39 4.30; Cu -5.01 2.76 -2.15; Cu 0.07 -0.22 -6.31; Ru -0.08 0.03 6.42; Cu -6.28 2.09 -0.07; Cu -4.99 1.27 -4.23; Cu 6.27 -2.36 -0.07; Cu -1.19 1.97 -6.31; Cu 1.34 1.96 -6.31; Cu -2.45 -0.22 -6.30; Cu 2.60 -0.23 -6.31; Cu -1.19 -2.41 -6.29; Cu 1.33 -2.42 -6.31; Ru 2.44 -0.69 6.43; Ru 5.40 0.02 4.31; Ru 1.81 1.85 6.42; Ru 0.55 -2.52 6.45; Ru -0.71 2.58 6.45; Ru -1.97 -1.79 6.46; Ru -2.60 0.76 6.45; Cu -3.72 1.97 -6.31; Cu 3.85 -2.41 -6.31; Ru 6.03 -2.53 4.31; Ru 3.07 -3.25 6.45; Ru 4.34 1.13 6.45; Cu -4.97 -0.22 -6.31; Cu 5.13 -0.22 -6.30; Ru 7.53 -2.16 2.18; Ru 4.97 -1.42 6.47; Ru -5.14 1.49 6.45; Cu -1.17 0.50 -8.38; Cu 1.35 0.48 -8.38; Cu 0.08 -1.71 -8.37; Ru 0.99 -1.07 8.56; Ru 0.30 1.49 8.56; Ru -1.53 -0.33 8.56; Cu 0.10 2.67 -8.37; Cu -2.44 -1.71 -8.35; Cu 2.59 -1.72 -8.38; Ru 2.86 0.80 8.56; Cu -6.24 1.96 -6.30; Ru -0.91 -2.92 8.55; Cu -2.45 2.67 -8.39; Ru -2.22 2.24 8.58; Cu 2.63 2.65 -8.37; Cu -3.69 0.48 -8.38; Cu 3.88 0.47 -8.36; Cu -1.17 -3.91 -8.35; Cu 6.39 -2.41 -6.30; Ru 3.48 -1.75 8.56; Ru 2.20 3.30 8.56; Ru 1.59 -3.63 8.58; Ru -3.44 -2.11 8.55; Ru -4.07 0.42 8.58; Cu 5.14 -1.72 -8.35; Cu -4.97 2.66 -8.38; Ru 7.50 -2.17 6.47; Cu 0.12 1.19 -10.45; Cu -1.18 -0.97 -10.42; Cu 1.34 -1.01 -10.46; Ru 5.97 -2.51 8.55; Cu 0.06 -0.27 10.81; Cu -2.42 1.20 -10.47; Cu 2.64 1.15 -10.45; Cu 0.10 -3.19 -10.43; Cu -1.14 3.36 -10.42; Cu 1.42 3.35 -10.41; Cu -1.08 1.85 10.83; Cu 1.46 1.89 10.81; Cu -3.70 -1.03 -10.42; Cu 2.63 -0.40 10.81; Cu -2.54 -0.33 10.85; Cu 3.86 -1.05 -10.41; Cu 1.36 -2.45 10.83; Cu 2.61 -3.21 -10.47; Cu -1.22 -2.40 10.95; Cu -3.67 1.87 10.79; Cu -4.94 1.16 -10.47; Cu 0.25 4.07 10.95; Cu 3.99 -2.63 10.85; Cu -4.98 -0.37 10.83; Cu 5.12 -0.45 10.95; Cu 6.42 -1.02 -10.37; Cu -6.14 1.99 10.85"}, "run_times": ["relaxations with the learned potential PET-MAD, which propose the guest's sites, 4 runs (108 to 139 atoms): 140 to 689 s each on 16 vCPUs (AMD EPYC, Intel Xeon).", "r²SCAN relaxation, 5 runs (108 to 109 atoms): 110 to 409 s each on 8 vCPUs (AMD EPYC).", "r²SCAN single point, with a search for lower electronic states, in the DFT code, 6 runs (108 to 140 atoms): 37 to 112 s each on one H100.", "r²SCAN single point, with a search for lower electronic states, in the DFT code (109 atoms): 39 s on one H200.", "PBEsol stresses of the perfect crystal, for its lattice, in the DFT code (1 atoms): 4 s on 16 vCPUs (AMD EPYC).", "PBEsol single point, with a search for lower electronic states, in the DFT code, 8 runs (108 to 140 atoms): 25 to 50 s each on one H100.", "RPBE stresses of the perfect crystal, for its lattice, in the DFT code (1 atoms): 5 s on 16 vCPUs (AMD EPYC).", "RPBE single point, with a search for lower electronic states, in the DFT code, 8 runs (108 to 140 atoms): 25 to 78 s each on one H100.", "r²SCAN relaxation, 11 runs (139 to 140 atoms): 274 to 1,820 s each on 16 vCPUs (AMD EPYC, Intel Xeon).", "r²SCAN single point, with a search for lower electronic states, in the DFT code, 7 runs (139 atoms): 1,569 to 6,525 s each on 16 vCPUs (AMD EPYC, Intel Xeon).", "r²SCAN relaxation, 7 runs (139 to 140 atoms): 16 to 29 s each on one H100."]}